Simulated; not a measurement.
{"formula": "Zr4BN", "space_group": "Imma", "property": "Bader charges", "method": {"name": "r²SCAN, with Bader's analysis of the density", "program": "our DFT code", "known_error": "In our tests on over 100 crystals, our DFT code's and VASP's mean charges of an element differed by 0.01 e in the median, and by about 0.3 e at most, in perchlorates, where our DFT code's match a calculation with all the electrons."}, "notes": ["Sites are numbered by element in the order of the structure's list, and are given only where an element's atoms differ by 0.05 e or more.", "A Bader charge is not an oxidation state: in a salt it's usually smaller, and in an alloy it also counts how the atoms share the space.", "Our own script averages the atoms' charges, and gives any maximum of the density on a bond between two like atoms of a non-metal or metalloid to those atoms.", "Electrons between the atoms, as in an electride, count as an atom's unless the density has a maximum there."], "values": {"mean_charges_e": {"Zr": 1.09, "B": -2.35, "N": -1.99}, "charges_of_unlike_sites_e": {"Zr1": 1.05, "Zr2": 1.12}, "mean_basin_volumes_Å3": {"Zr": 18.9, "B": 17.6, "N": 12.7}}, "structure": {"cell": {"a": 6.631, "b": 6.743, "c": 9.462}, "sites": [["Zr", "8h", 0, 0.0185, 0.2461], ["Zr", "8i", 0.2456, 0.25, 0.0088], ["B", "4a", 0, 0, 0], ["N", "4c", 0.25, 0.25, 0.25]], "relaxed_in": "r²SCAN", "starting_structure": "a calculated one from the Alexandria database"}, "ground_state": {"method": "r²SCAN", "program": "our DFT code", "energy_above_hull_meV_per_atom": 51, "magnetic_order": "none"}, "run_times": {"this_property": ["Our DFT code, r²SCAN single point with Bader charges (12 atoms, 432 k-points): 12 s on 16 vCPUs (AMD EPYC)."]}}